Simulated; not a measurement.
{"formula": "KGeBrF2", "space_group": "P2_1/m", "property": "band gap", "method": {"name": "HSE06, without phonons or spin–orbit coupling, but for the values that name the coupling", "program": "dft"}, "notes": ["HSE06's band edges were sought on its k-mesh, at points where the ground state's bands lie at or near their edges, and where its own levels pointed to a narrower gap. So a place that symmetry doesn't fix is usually taken from those bands, and is only rough.", "Coordinates of k are in the reciprocal axes of the conventional cell."], "structure": {"cell": {"a": 5.824, "b": 6.087, "c": 6.954, "beta": 109.64}, "sites": [["K", "2e", 0.1192, 0.25, 0.3334], ["Ge", "2e", 0.3498, 0.25, 0.8841], ["Br", "2e", 0.7651, 0.25, 0.8232], ["F", "4f", 0.2347, 0.0363, 0.6911]], "relaxed_in": "r²SCAN+rVV10", "starting_structure": "a calculated one, made by putting other elements into a structure from the Materials Project or the Crystallography Open Database and relaxing it with the learned potential PET-OMat"}, "values": {"band_gap_eV": 4.55, "gap_type": "indirect", "valence_top_at": "near k = (0.5, 0.44, 0)", "conduction_bottom_at": "zone-boundary point k = (0.5, 0, −0.5)", "least_direct_gap_eV": 4.62, "least_direct_gap_at": "zone-boundary point k = (0.5, 0, −0.5)", "band_gap_with_spin_orbit_eV": 4.53}, "ground_state": {"method": "r²SCAN+rVV10", "program": "dft", "energy_above_hull_meV_per_atom": 69, "band_gap_eV": 3.93, "magnetic_order": "none"}, "notes_on_the_results": {"notes": ["The gap with spin–orbit coupling is HSE06's, less the 0.02 eV that the coupling takes from the gap in r²SCAN on this structure."], "on_the_method": {"known_error": "In our tests on ten ionic halides to which it gave 4 to 6 eV, HSE06 was 1.1 to 2.6 eV narrower than the measured band gap."}}, "run_times": {"this_property": ["HSE06 single point with band energies (10 atoms, 24 k-points, bands at 4 k-points): 13 s on 16 vCPUs (Intel Xeon).", "r²SCAN single point, 2 runs (10 atoms): 15 s (160 k-points) and 16 s (48 k-points) on 4 vCPUs (Intel Xeon).", "r²SCAN single point with band energies (10 atoms, 48 k-points, bands at 114 k-points): 16 s on 16 vCPUs (AMD EPYC).", "r²SCAN single point with band energies, 2 runs (10 atoms, 48 k-points): 21 s (bands at 37 k-points) and 23 s (bands at 59 k-points) on 4 vCPUs (Intel Xeon).", "r²SCAN+SOC single point with band energies (10 atoms, 48 k-points, with a search for the band edges over many further k-points): 13 s on 16 vCPUs (Intel Xeon).", "Together these used 16 vCPU-minutes.", "Of these, the runs added for a study of the band edges with spin–orbit coupling (methods run: r²SCAN, r²SCAN+SOC) used 13 vCPU-minutes.", "A calculation may also rest on runs that weren't added for it."]}}